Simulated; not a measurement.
{"formula": "Y2MgS4", "space_group": "Fd-3m", "property": "point defect", "of": {"defect": "interstitial Y"}, "method": {"name": "r²SCAN supercell at one k-point, searched from several starting structures in PBEsol, corrected for its size, and set against HSE06's band edges", "program": "VASP 6.6.1, with our DFT code for the band edges and the permittivity, and pydefect 0.10.1 for the correction"}, "notes": ["Charges from +3 to +1 were calculated, in a supercell of 56 atoms whose images lie 11.1 Å apart. There, at one mean-value k-point, away from Γ, VASP relaxed twelve defect structures with PBEsol, and then, with r²SCAN, the best at each charge that the defect held. A relaxation stops, often at its first step in the second functional, once it is predicted to gain under 4 meV more in the first or 8 meV in the second, and that gain is counted. One that runs out of steps may have up to 50 meV left. The size correction (after Kumagai and Oba) uses a static permittivity of 11.8.", "The remaining notes are on the crystal's structure and ground state.", "The gap in r²SCAN is typically 20 to 30% too narrow, by our tests."], "caution": "Some of these results are doubtful; see the notes after them.", "structure": {"origin_choice": 2, "cell": {"a": 11.141}, "sites": [["Y", "16c", 0, 0, 0], ["Mg", "8b", 0.375, 0.375, 0.375], ["S", "32e", 0.2456, 0.2456, 0.2456]], "relaxed_in": "r²SCAN", "starting_structure": "a calculated one from the Materials Project"}, "values": {"host_band_gap_eV": 2.78, "stable_charges": [3, 2, 1, 0], "further_charges_may_be_stable": true, "transition_levels": [{"charges": "+3/+2", "above_valence_band_eV": 2.13, "below_conduction_band_eV": 0.65}, {"charges": "+2/+1", "above_valence_band_eV": 2.47, "below_conduction_band_eV": 0.31}, {"charges": "+1/0", "above_valence_band_eV": null, "below_conduction_band_eV": null}], "formation_energy_with_fermi_level_at_valence_band_top_eV": {"+3": -5.79, "+2": -3.66, "+1": -1.19, "0": null}, "formation_energy_with_fermi_level_in_mid_gap_eV": -1.62, "growth_for_these_energies": {"favours_the_defect": "most", "chemical_potentials_from_elements_at_0_K_eV": {"Y": -1.98}, "in_equilibrium_with": ["the phases into which the crystal would decompose, in its place", "solid Y₂S₃ (structure by analogy)", "solid Y₃S₄ (structure by analogy)"]}, "opposite_growth": {"chemical_potentials_from_elements_at_0_K_eV": {"Y": -6.02}, "in_equilibrium_with": ["the phases into which the crystal would decompose, in its place", "elemental S", "solid Y₂S₃ (structure by analogy)"], "adds_to_formation_energy_eV": 4.04}, "unpaired_electrons": {"+3": 0, "+2": 1, "+1": 0}, "capture_of_a_carrier": {"charge_before": 2, "captures": "hole", "zero_phonon_line_eV": 2.13, "relaxation_energy_eV": 0.29, "mean_phonon_energy_meV": 35, "huang_rhys_factor": 8.3, "classical_barrier_to_nonradiative_capture_eV": 2.87, "emission_peak_if_radiative_eV": 1.84, "emission_width_at_300_K_eV": 0.31}}, "ground_state": {"method": "r²SCAN", "program": "our DFT code", "energy_above_hull_meV_per_atom": 11, "magnetic_order": "none"}, "notes_on_the_results": {"notes": ["Aligned by the mean electrostatic potential, HSE06's valence-band top lies 0.40 eV below r²SCAN's, and its conduction-band bottom 0.10 eV above r²SCAN's, whose gap is 2.28 eV with the supercell's settings. Unless it is said below, a deep level stays put while those edges move, so its depth changes by that edge's shift.", "The level (+1/0) isn't settled: at a charge of 0, its electron might trap itself in so polar a crystal, and no distortion that would trap it was calculated. It isn't known whether the defect can turn negative.", "At a charge of +3, it has 6 S at 2.63 to 2.94 Å and 1 Mg at 3.15 Å, and one Mg atom has moved 2.1 Å away from it. At a charge of +2, with one unpaired electron, it has 6 S at 2.66 to 2.92 Å and 1 Mg at 3.09 Å, and one Mg atom has moved 2.1 Å away from it. At a charge of +1, it has 6 S at 2.68 to 2.89 Å and 1 Mg at 3.06 Å, and one Mg atom has moved 2.0 Å away from it.", "These energies put the crystal 11 meV per atom above its competing phases of other formulas, which is within the functional's error, so it is taken as level with them, which narrows the chemical potentials' range or fixes them. From its element at 0 K, whatever else that would form, it costs 1.98 eV less.", "At a charge of +2 the defect can capture a hole from the valence-band top, which frees 2.13 eV. The atoms then move, by 1.3 amu^½ Å in mass-weighted distance, and give 0.29 eV to phonons, so the emission peaks at 1.84 eV. Of that relaxation, 0.21 eV is the correction for the cell's size, mostly for the ions' polarisation beyond it. The motion and its forces are only those within the cell. By the forces that set off that motion, the phonons' mean energy is 35 meV, and so the Huang–Rhys factor is 8.3. That makes the band 0.24 eV wide at half its height in the cold, and 0.31 eV at 300 K. The two states' parabolas cross 2.9 eV up, which is the classical barrier to capture without light. Any error in HSE06's gap passes into these energies. Stiff modes rule the phonons' mean energy, so the Huang–Rhys factor is a lower bound. In our tests in GaN, this method's emission peaks were 0.15 to 0.9 eV too low.", "These further numbers aren't settled. With a calculated band mass of 0.46 free-electron masses, a hydrogen-like model would bind the electron at a charge of 0 by roughly 0.045 eV.", "These numbers aren't settled, and are only for information. With the Fermi level at the valence-band top, the formation energy came out at 1.54 eV or less at a charge of 0. A bound isn't a run's energy, but that of the next charge with a weakly bound carrier added.", "With the Fermi level less than 1.93 eV above the valence-band top its energy is below zero, so it would form until it had pushed the Fermi level back.", "The size correction reaches 1.7 eV, so the energy at a charge of +3 is less sure. Each charge's spin was chosen at a k-point that splits degenerate levels, and in PBEsol unless another came close there, so a higher one may be the true one. Only its likeliest places were calculated, so a lower one may have been missed. At a charge of +3, +2 and +1 it has pushed one Mg so far that it may have taken that atom's site, and left that atom as the interstitial. The two may then cost less apart. Only the nearest neighbours are listed, so longer bonds may be left out. Where Y has a partly filled d shell, its levels are less sure, since r²SCAN misplaces such a shell. HSE06 often makes so wide a gap too narrow, by a few tenths of an eV or, in the widest, by over 2 eV, so levels may lie further from one edge or both than is given, and one just inside the true gap may be missed. The edges' error also passes into the formation energies of charged states, and of those with a shallow or localised carrier."], "on_the_method": {"known_error": "This sort of defect wasn't checked systematically, but donors' levels deeper than 0.1 eV were 0.4 eV from measured ones on average, and anion vacancies' 0.6 eV; formation energies were 0.5 eV off for Schottky and Frenkel pairs, nearly all in halides, and a like calculation of neutral oxygen vacancies was 0.8 eV off."}}, "run_times": {"this_property": ["Our DFT code, r²SCAN single point (14 atoms, 3×3×3 k-mesh): 5 s on 4 vCPUs (Intel Xeon).", "Our DFT code, HSE06 single point (14 atoms, 3×3×3 k-mesh): 12 s on 16 vCPUs (AMD EPYC).", "Our DFT code, r²SCAN single point with band energies (14 atoms, 4×4×4 k-mesh, bands at 4 k-points): 7 s on 4 vCPUs (Intel Xeon).", "Our DFT code, r²SCAN DFPT Γ-point phonons, permittivity and Born charges with their ground state (14 atoms, 4×4×4 k-mesh, further k-points of its own for the field's response): 35 s on 16 vCPUs (AMD EPYC).", "pydefect, finite-size charge corrections, 21 runs: 1 to 3 s each on 4 vCPUs (AMD EPYC), summing to 49 s.", "Its runs, timed or not, include those on the perfect crystal, and any on an element, but not those behind its hull of competing phases."]}}